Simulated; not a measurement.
{"formula": "CaV(CO3)2", "space_group": "R-3", "property": "lattice thermal conductivity", "of": {"temperature_K": 300}, "method": {"name": "the phonons' Boltzmann equation with three-phonon, four-phonon and isotope scattering but none by spins, and wave-like tunnelling between branches, on forces from r²SCAN+U", "program": "The DFT code, phono3py 4.13 and FourPhonon 1.3, with our own scripts for the force constants", "known_error": "In our test of r²SCAN near 300 K on 44 crystals that are bonded in three dimensions, it lay typically 13% above single crystals' measured values and 50% above polycrystals', and one in ten was off by a factor of 2. None of those was a metal or a magnet, or held hydrogen."}, "notes": ["The crystal is taken as perfectly ordered, and any mixing of its elements on one kind of site, as in a solid solution, would usually lower the conductivity, and greatly if their masses differ widely.", "The conductivity is a mean over directions, for the perfect lattice as it is at 0 K, whether or not that survives to this temperature.", "The force constants were fitted to the forces in 142 randomly displaced supercells, with Born charges found by perturbation theory with PBEsol+U, on the crystal as relaxed in that, with a U of 2.4 eV on V.", "The forces are those of the ferromagnetic state that was calculated, at 0 K. Heat that the spins carry is left out, and so is their scattering of phonons. That scattering would lower the lattice's part, above all where the spins are disordered. In our test at 300 K, MnF₂, MnO and MnTe, and NiO and Fe₂O₃ with a U, came out at 0.7 to 1.4 times their measured conductivities, but Cr₂O₃ at 3.4 times.", "The strongest bonds set the cubic forces' share, which says little of a loosely held atom.", "The carriers' medians are weighted by the heat that each mode carries, and that of the free path needn't be the product of the other two. These medians follow whichever modes still carry the heat, so more scattering can raise them.", "Branches are counted from the lowest at each wavevector.", "The phonons' mesh has 1,089 wavevectors, and a listed mode's share of the heat is that of all its equivalent wavevectors together. The modes nearest Γ also stand for the longer waves that the mesh misses, so their shares, and those of the lowest frequencies, depend on the mesh.", "Tunnelling between branches is in the conductivity, and is left out of the shares of the heat and of the medians.", "The heat capacity and the diffusivity too are the vibrations' alone.", "Wavevectors q are in the reciprocal axes of the conventional cell.", "The remaining notes are on the crystal's structure and ground state.", "In our tests on oxides, the gap in r²SCAN with a U missed measured ones by 0.5 eV on average, and was about as often too wide as too narrow.", "r²SCAN+U can choose the wrong magnetic order, or give one to a crystal that really has none."], "caution": "The crystal's structure or ground state is in some doubt; see the notes after the results.", "values": {"conductivity_W_per_m_K": 7.3, "conductivity_by_axis_W_per_m_K": {"a": 7.8, "b": 7.8, "c": 6.5}, "isotopically_pure_conductivity_W_per_m_K": 7.4, "conductivity_in_100_nm_grains_W_per_m_K": 5.4, "conductivity_by_axis_within_one_100_nm_grain_W_per_m_K": {"a": 5.8, "b": 5.8, "c": 4.7}, "frequency_below_which_heat_is_carried_in_100_nm_grains_cm-1": {"50%": 103, "90%": 224}, "percent_of_heat_by_the_lowest_three_branches_in_100_nm_grains": 69, "lattice_thermal_diffusivity_mm2_per_s": 3.1, "isochoric_heat_capacity_MJ_per_m3_K": 2.35, "heat_carriers": {"median_free_path_nm": 23, "median_speed_km_per_s": 3.5, "median_lifetime_ps": 5.2, "percent_of_heat_capacity_that_carries_half_the_heat": 1.4}, "frequency_below_which_heat_is_carried_cm-1": {"50%": 84, "90%": 202}, "percent_of_heat_by_frequency_cm-1": {"0 to 25": 2, "25 to 50": 19, "50 to 75": 21, "75 to 100": 18, "100 to 125": 13, "125 to 150": 8, "150 to 175": 5, "175 to 200": 4, "200 to 225": 3, "225 to 250": 2, "over 250": 5}, "percent_of_heat_by_branch": {"1": 22, "2": 29, "3": 26, "4": 5, "5": 2, "6": 4, "7 to 30": 13}, "modes_that_carry_the_most_heat": [{"branch": 3, "at": "q = (1/11, 0, 0)", "equivalent_wavevectors": 6, "frequency_cm-1": 57, "speed_km_per_s": 8.0, "lifetime_ps": 17, "percent_of_heat": 5.7}, {"branch": 2, "at": "q = (1/11, 0, 0)", "equivalent_wavevectors": 6, "frequency_cm-1": 32, "speed_km_per_s": 5.1, "lifetime_ps": 30, "percent_of_heat": 4.2}, {"branch": 3, "at": "q = (0, 0, 1/3)", "equivalent_wavevectors": 2, "frequency_cm-1": 40, "speed_km_per_s": 5.7, "lifetime_ps": 53, "percent_of_heat": 3.2}, {"branch": 3, "at": "q = (0, 1/11, 1/3)", "equivalent_wavevectors": 6, "frequency_cm-1": 64, "speed_km_per_s": 6.5, "lifetime_ps": 13, "percent_of_heat": 2.5}, {"branch": 2, "at": "q = (1/11, 0, 1/3)", "equivalent_wavevectors": 6, "frequency_cm-1": 32, "speed_km_per_s": 3.4, "lifetime_ps": 37, "percent_of_heat": 2.0}, {"branch": 3, "at": "q = (1/11, 0, 1/3)", "equivalent_wavevectors": 6, "frequency_cm-1": 76, "speed_km_per_s": 7.4, "lifetime_ps": 7.8, "percent_of_heat": 2.0}, {"branch": 1, "at": "q = (1/11, 0, 0)", "equivalent_wavevectors": 6, "frequency_cm-1": 25, "speed_km_per_s": 4.1, "lifetime_ps": 22, "percent_of_heat": 1.9}, {"branch": 1, "at": "q = (0, 1/11, 1/3)", "equivalent_wavevectors": 6, "frequency_cm-1": 36, "speed_km_per_s": 4.2, "lifetime_ps": 23, "percent_of_heat": 1.8}], "heat_capacity_weighted_anharmonic_linewidth_percent_of_frequency": 1.6, "cubic_forces_at_classical_thermal_displacements_percent_of_harmonic": 13, "four_phonon_percent_of_heat_carrying_phonons_scattering": 14, "tunnelling_percent_of_conductivity": 5}, "structure": {"cell": {"a": 4.872, "c": 16.019}, "sites": [["Ca", "3a", 0, 0, 0], ["V", "3b", 0, 0, 0.5], ["C", "6c", 0, 0, 0.2438], ["O", "18f", 0.0224, 0.2744, 0.2447]], "relaxed_in": "r²SCAN+U (U = 1 eV on V)", "starting_structure": "a calculated one from the Open Quantum Materials Database"}, "ground_state": {"method": "r²SCAN+U", "program": "dft", "energy_above_hull_meV_per_atom": 15, "magnetic_order": "ferromagnetic", "kind_of_order_is_decided_in_this_method": false}, "notes_on_the_results": {"notes": ["The conductivity would be 18% higher without four-phonon scattering, and unchanged in the relaxation-time approximation.", "Our own correction for the longest sound waves, which phono3py's mesh samples poorly, gives 11% of the conductivity.", "The grains' walls are taken to scatter every phonon. The conductivity in grains includes 0.35 W/(m K) of tunnelling, which was calculated again with the walls' scattering added to the modes' widths. The values by axis within one grain include tunnelling.", "Tunnelling isn't calculated again for the mean values without four-phonon scattering and with one isotope of each element, but is held at 0.36 W/(m K).", "By the fitted force constants, the lowest optical mode at Γ is 142 cm⁻¹, with 66% of its kinetic energy on O and 29% on Ca; and the lowest mode of the waves that double the cell, at q = (0, 1/2, 1), is 88 cm⁻¹, moving the atoms mostly perpendicular to c, with 38% of its kinetic energy on O, 29% on Ca and 27% on V. A mode can be low because its atoms are heavy, so these shares needn't show which atom is held most loosely.", "A separate calculation of its harmonic spectrum, by frozen waves, found no imaginary mode at its own wavevectors.", "The remaining notes are on the crystal's structure and ground state.", "The magnetic order is undecided, since the lowest states are too close to rank with confidence.", "The gap depends on the order: in r²SCAN+U and on the same k-points, another state, with opposed spins and no net moment, has a gap that is 0.08 eV wider."]}, "run_times": {"this_property": ["Drawing of randomly displaced supercells: 1 s on 4 vCPUs (Intel Xeon).", "r²SCAN+U single point, 102 runs (spin-polarised): from 6 s (40 atoms, 2×2×2 k-mesh) to 23 s (50 atoms, 12 k-points) on 16 vCPUs (AMD EPYC), summing to 20 min.", "r²SCAN+U single point, 44 runs (spin-polarised): from 9 s (30 atoms, 6 k-points) to 26 s (50 atoms, 4 k-points) on 4 vCPUs (AMD EPYC), summing to 12 min.", "PBEsol+U single point, 2 runs (10 atoms, spin-polarised): 20 s (98 k-points) and 46 s (432 k-points) on 4 vCPUs (Intel Xeon).", "PBEsol+U relaxation (10 atoms, 98 k-points, spin-polarised, 6 steps): 39 s on 4 vCPUs (Intel Xeon).", "PBEsol+U single point with band energies, 2 runs (10 atoms, 432 k-points, spin-polarised): 11 s (bands at 139 k-points) and 13 s (bands at 75 k-points) on 16 vCPUs.", "PBEsol+U single point with band energies (10 atoms, 432 k-points, bands at 57 k-points, spin-polarised): 18 s on 4 vCPUs (AMD EPYC).", "PBEsol+U DFPT permittivity and Born charges with their ground state (10 atoms, 196 k-points, further k-points of its own for the field's response, spin-polarised): 28 s on 16 vCPUs (AMD EPYC).", "phono3py and FourPhonon, phonon Boltzmann transport with three-phonon scattering and randomly sampled four-phonon processes, after a fit of force constants to given forces (10 atoms, 1,089 three-phonon q-points): 9.8 min on 16 vCPUs (AMD EPYC).", "Together these used 9.2 vCPU-hours."]}}